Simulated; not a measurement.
{"formula": "AuSn2", "space_group": "Pnnm", "property": "electric field gradients and quadrupole couplings", "method": {"name": "r²SCAN", "program": "dft", "known_error": "These runs use's own PAW data, which differ from the ground state's."}, "notes": ["The gradients are for atoms at rest. Vzz is the tensor's principal value of largest size. A coupling is the size of eQVzz/h, for the isotope's tabulated quadrupole moment Q (Stone, IAEA, INDC(NDS)-0833, 2021).", "Spin–orbit coupling is left out, which can move the gradients at and beside Au and Sn. In our tests it moved some heavy elements' by next to nothing, and Bi's in Bi₂Se₃ by over half."], "caution": "Some of these results are doubtful; see the notes after them.", "structure": {"cell": {"a": 5.613, "b": 6.979, "c": 3.875}, "sites": [["Au", "2a", 0, 0, 0], ["Sn", "4g", 0.1928, 0.3612, 0]], "relaxed_in": "r²SCAN", "starting_structure": "a calculated one from the Alexandria database"}, "values": {"sites": {"Au": {"Vzz_1e21_V_per_m2": 14.8, "asymmetry": 0.61, "Vzz_axis": "along c", "isotope": "197Au", "quadrupole_coupling_size_MHz": 196, "highest_NQR_line_MHz": 104}, "Sn": {"Vzz_1e21_V_per_m2": 9.73, "asymmetry": 0.81}}}, "ground_state": {"method": "r²SCAN", "program": "dft", "energy_above_hull_meV_per_atom": 0, "magnetic_order": "none"}, "notes_on_the_results": {"notes": ["By Löwdin's projections in the DFT code, Au's d orbitals hold 9.54 electrons, and dxy + dx²−y² − (dxz + dyz)/2 − dz² is −0.02, with z along the axis of Vzz. These counts move charge from anions to cations, so they compare only between sites with like neighbours, and to about 0.03 electron. A positive imbalance makes Vzz more positive, but uneven p orbitals, which aren't counted, often outweigh it.", "The gradient at Au is less sure than the known error says. Those of linear gold(I) were 11 to 38% too small, and those of square-planar gold(III) up to 1.9 mm/s off, most of all where the measured one is near zero.", "At Sn, a coarser mesh of k-points may change the gradient by up to a quarter, or by 0.04 × 10²¹ V/m² where it is small.", "Where the asymmetry is near 1, Vzz's sign and axis say little."]}, "run_times": {"this_property": ["r²SCAN single point with electric field gradients (6 atoms, 2,640 k-points): 64 s on 4 vCPUs (Intel Xeon).", "r²SCAN single point with electric field gradients on a coarser k-mesh as a check (6 atoms, 1,260 k-points): 57 s on 4 vCPUs (Intel Xeon).", "r²SCAN single point (6 atoms, 576 k-points): 19 s on 4 vCPUs (AMD EPYC).", "Together these used 9.3 vCPU-minutes."]}}